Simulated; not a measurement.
{"formula": "ZrO2", "space_group": "P2_1/c", "property": "a dopant's or impurity's charge states, levels and formation energy", "of": {"defect": "Sr on Zr's site"}, "series": ["Guests on Zr's site in ZrO2 (P2_1/c)", "Sr on Zr's site in different crystals"], "results": {"r²SCAN": {"method": {"name": "r²SCAN supercell at one k-point, searched from several starting structures in PBEsol, corrected for its size, and set against HSE06's band edges, with the energies of the states that are stable or nearly so from a larger supercell of 144 atoms", "program": "VASP 6.6.1 for the supercells and the alignment of the band edges, and our DFT code for the host's permittivities, gap in HSE06 and competing phases, with our own scripts for the search, the relaxations and the size correction", "known_error": "As it's run here, against 16 measured levels of s and p elements on a site (12 in Si or Ge), this method was 0.09 eV off on average, or 7% of the gap (34% at worst), where guessing mid-gap is 31% off. That passed our mark. It gave no value for 2 more. The tests of the method as it's run here weren't blind: the calculation, and our rules for which values count, were refined after results on those cases had been seen, though nothing was fitted to them. Localised holes have come out as much as 0.8 eV too deep, which for Zn in Ga₂O₃ was 108% of the measured depth. Formation energies were checked only for 8 interstitial 3d metals in Si, and were 0.43 eV (16%) from measured ones on average, and mostly too low.", "formation_energies": "They are VASP's, all lowered by 0.03 eV, which is our DFT code's difference from it on single points at a charge of −2, each with its own elements. That is because VASP's PAW files here are lighter."}, "values": {"host_band_gap_in_HSE06_eV": 5.21, "stable_charges": [0, -1, -2], "further_charges_may_be_stable": true, "transition_levels": [{"charges": "0/-1", "rests_on": "the carrier's orbital in the distorted cell without it, which avoids self-interaction", "above_valence_band_eV": 1.11, "below_conduction_band_eV": 4.09}, {"charges": "-1/-2", "rests_on": "the carrier's orbital in the distorted cell without it, which avoids self-interaction", "above_valence_band_eV": 1.29, "below_conduction_band_eV": 3.92, "kind": "hole localised at the defect"}], "formation_energy_with_fermi_level_at_valence_band_top_eV": {"0": 4.25, "-1": 5.37, "-2": 6.65}, "formation_energy_with_fermi_level_in_mid_gap_eV": 1.45, "growth_for_these_energies": {"favours_the_defect": "most", "chemical_potentials_from_elements_at_0_K_eV": {"Sr": -5.67, "Zr": -9.04}, "in_equilibrium_with": ["O₂ gas at 1000 K and 1 bar", "solid Sr₂Zr₇O₁₆ from the Materials Project"]}, "unpaired_electrons": {"0": 0, "-1": 1, "-2": 0}, "capture_of_a_carrier": {"charge_before": -1, "captures": "electron", "zero_phonon_line_eV": 3.92, "relaxation_energy_eV": 1.29, "mean_phonon_energy_meV": 66, "huang_rhys_factor": 19.6, "classical_barrier_to_nonradiative_capture_eV": 1.34, "emission_peak_if_radiative_eV": 2.63, "emission_width_at_300_K_eV": 0.74}}, "bader_charges": {"method": "Bader's partition of r²SCAN's density in our DFT code, on VASP's structures and spins, in units of e. They are usually much smaller than formal charges.", "by_the_cell's_charge": {"+2": {"guest": 1.63, "atom_that_it_replaces": 2.69, "nearest_neighbours": [{"element": "O", "count": 8, "mean_charge": -1.1, "in_the_perfect_crystal": -1.34}]}, "+1": {"guest": 1.57, "atom_that_it_replaces": 2.69, "nearest_neighbours": [{"element": "O", "count": 7, "mean_charge": -1.1, "in_the_perfect_crystal": -1.35}]}, "0": {"guest": 1.58, "atom_that_it_replaces": 2.69, "nearest_neighbours": [{"element": "O", "count": 7, "mean_charge": -1.18, "in_the_perfect_crystal": -1.35}]}, "−2": {"guest": 1.57, "atom_that_it_replaces": 2.69, "nearest_neighbours": [{"element": "O", "count": 7, "mean_charge": -1.34, "in_the_perfect_crystal": -1.35}]}}}, "second_code": {"method": "Our DFT code repeated the stable states in r²SCAN as single points on VASP's structures and spins, with its own PAW files and its own energies of the elements. It then searched each for a lower electronic state, with the spin free and the atoms held. The structures, the band edges, any change in a larger supercell and any hydrogen-like estimate are taken from the first calculation, so those aren't checked. For a localised carrier only the closed shell at its structure was repeated, since its energy is taken from that.", "levels_above_valence_band": {"(0/−1)": {"VASP_eV": 1.11, "dft_eV": 1.14, "difference_as_percent_of_the_gap": 0.5}, "(−1/−2)": {"VASP_eV": 1.29, "dft_eV": 1.26, "difference_as_percent_of_the_gap": -0.5}}, "formation_energy_from_the_elements_in_mid_gap": {"VASP_eV": 4.85, "dft_eV": 4.82, "difference_as_percent": -0.6}, "search_by_charge": {"+2": "It found no state more than 0.05 eV lower.", "+1": "It found no state more than 0.05 eV lower.", "0": "It found no state more than 0.05 eV lower.", "−2": "It found no state more than 0.05 eV lower."}}}, "HSE06": {"method": {"name": "HSE06 supercell at one k-point, with the atoms relaxed from where r²SCAN left them after a search in PBEsol, and corrected for its size, with r²SCAN's changes of energy in a larger supercell of 144 atoms", "program": "Our DFT code, after the semilocal runs in VASP 6.6.1, with our own scripts for the search, the relaxations and the size correction", "known_error": "As it's run here, against 18 measured levels of s and p elements on a site (13 in Si or Ge), this method was 0.08 eV off on average, or 9% of the gap (36% at worst), and mostly too high, where guessing mid-gap is 32% off. That passed our mark. The tests of the method as it's run here weren't blind: the calculation, and our rules for which values count, were refined after results on those cases had been seen, though nothing was fitted to them. It usually binds a localised hole less deeply than the study in r²SCAN does."}, "values": {"host_band_gap_eV": 5.29, "stable_charges": null, "transition_levels": [{"charges": "+1/0", "above_valence_band_eV": null, "below_conduction_band_eV": null}, {"charges": "0/-2", "above_valence_band_eV": 1.29, "below_conduction_band_eV": 4.0}]}}, "DD-RSH-CAM": {"method": {"name": "DD-RSH-CAM supercell at one k-point, with the atoms relaxed from where r²SCAN left them after a search in PBEsol, and corrected for its size, with r²SCAN's changes of energy in a larger supercell of 144 atoms", "program": "Our DFT code, after the semilocal runs in VASP 6.6.1, with our own scripts for the search, the relaxations and the size correction", "known_error": "As it's run here, against 16 measured levels of s and p elements on a site (13 in Si or Ge), this method was 0.10 eV off on average, or 10% of the gap (42% at worst), and mostly too high, where guessing mid-gap is 31% off. That passed our mark. It gave no value for 2 more. The tests of the method as it's run here weren't blind: the calculation, and our rules for which values count, were refined after results on those cases had been seen, though nothing was fitted to them. Localised holes have come out over 1 eV too deep, which for Li in MgO is over 150% of the measured depth."}, "values": {"host_band_gap_eV": 6.33, "stable_charges": null, "transition_levels": [{"charges": "+1/0", "above_valence_band_eV": null, "below_conduction_band_eV": null}, {"charges": "0/-2", "above_valence_band_eV": 1.98, "below_conduction_band_eV": 4.35}]}}}, "agreement": "This defect has no settled list of stable charges in HSE06 or DD-RSH-CAM, so the functionals aren't compared on those, or on whether it has donor or acceptor levels. The one level that can be compared is (0/−2): HSE06 and DD-RSH-CAM put it 24% and 31% of the way up their gaps, and differ by 7% of the gap. Levels that aren't settled in HSE06 and DD-RSH-CAM are left out of this comparison, and may differ more. These results aren't independent: the hybrids start from r²SCAN's structures and spins, or from each other's, and try no other charge, and r²SCAN takes HSE06's band edges.", "formation_energy_from_the_elements_in_mid_gap": {"about": "The guest comes from its element at 0 K, and any atom that it replaces returns to its own, so no compound limits their chemical potentials. The Fermi level is in the middle of HSE06's gap, and each method has its own lowest charge there. The elements have r²SCAN's structures and magnetic orders in each method, but for weak moments and moves worth under 0.05 eV, and any change that r²SCAN found in a larger supercell is added in each. Unless it's noted otherwise, the r²SCAN and rev-vdW-DF2 values are VASP's, shifted by our DFT code's difference from it on single points in r²SCAN. The HSE06 value comes from the same code and supercells as its levels, with no dispersion forces. The rev-vdW-DF2 value comes from single points in VASP on r²SCAN's structures and spins, at each charge within 0.5 eV of the lowest in r²SCAN. HSE06's and rev-vdW-DF2's formation energies haven't been checked against measurements. HSE06's value rests on elemental Zr, and a hybrid is poorly suited to a metal with partly filled d bands.", "r²SCAN": {"program": "VASP, shifted towards our DFT code", "charge": -2, "energy_eV": 4.82}, "HSE06": {"program": "our DFT code", "charge": -2, "energy_eV": 4.87, "by_charge_with_fermi_level_at_valence_band_top_eV": {"0": 7.57, "−2": 10.15}}, "rev-vdW-DF2": {"program": "VASP, shifted towards our DFT code", "charge": -2, "energy_eV": 4.3}, "agreement": {"on_the_sign": "they agree", "spread_eV": 0.57, "spread_as_percent_of_the_mean_size": 12}}, "explaining_quantities": {"about": "These are for the first supercell, and the charges that came out stable, except those whose energy is only an estimate. Each functional relaxes from the last one's structure, and stops once it's predicted to gain under 8 meV more (16 in r²SCAN, after its first step), so distances may be a few hundredths of an Å off its own minimum, or still the last one's. One k-point can split bonds that should be equal, by as much as 6% for a soft centre in a narrow gap, and so a splitting of that size doesn't show a real distortion. A guest's move off its site may be false too. Orbitals are Kohn–Sham ones at the supercell's one k-point, which misses the band edges, and count from that functional's own valence-band top with no correction for the cell's charge, so they aren't transition levels. The nearest atoms needn't all be bonded.", "host_band_edges_on_r²SCAN's_structure_with_the_mean_potentials_aligned": {"r²SCAN": {"valence_band_top_eV": 0.0, "conduction_band_bottom_eV": 4.15}, "HSE06": {"valence_band_top_eV": -0.7, "conduction_band_bottom_eV": 4.51}}, "host_static_permittivity_in_r²SCAN_principal_values": [16.5, 21.0, 22.8], "r²SCAN": {"moments_and_shares": "within VASP's atomic spheres", "nearest_atoms_of_the_replaced_atom_Å": {"O": [2.06, 2.07, 2.15, 2.16, 2.17, 2.26, 2.26]}, "by_charge": {"+2": {"is_settled": false, "nearest_atoms_Å": {"O": [2.31, 2.32, 2.43, 2.43, 2.48, 2.54, 2.76, 2.77]}, "guest_off_its_site_Å": 0.78, "largest_move_of_a_host_atom_Å": 1.13, "the_cell's_moment_μB": 0, "highest_filled_orbital": {"eV": -0.04, "percent_on_the_guest": 0}, "lowest_empty_orbital": {"eV": 3.49, "percent_on_the_guest": 4}}, "+1": {"is_settled": false, "nearest_atoms_Å": {"O": [2.3, 2.33, 2.35, 2.37, 2.38, 2.41, 2.41]}, "guest_off_its_site_Å": 0.24, "largest_move_of_a_host_atom_Å": 1.14, "the_cell's_moment_μB": 1, "moment_on_the_guest_μB": -0.01, "highest_filled_orbital": {"eV": -0.03, "percent_on_the_guest": 0}, "lowest_empty_orbital": {"eV": 0.67, "percent_on_the_guest": 0}}, "0": {"no_atom_moved_in_this_functional": true, "nearest_atoms_Å": {"O": [2.28, 2.29, 2.39, 2.41, 2.41, 2.44, 2.48]}, "guest_off_its_site_Å": 0.17, "largest_move_of_a_host_atom_Å": 1.52, "the_cell's_moment_μB": 0, "highest_filled_orbital": {"eV": -0.04, "percent_on_the_guest": 1}, "lowest_empty_orbital": {"eV": 3.84, "percent_on_the_guest": 0}}, "-1": {"nearest_atoms_Å": {"O": [2.29, 2.32, 2.35, 2.42, 2.42, 2.48, 2.48]}, "guest_off_its_site_Å": 0.17, "largest_move_of_a_host_atom_Å": 0.54, "percent_of_the_trapped_carrier_on_the_guest": 6}, "-2": {"no_atom_moved_in_this_functional": true, "nearest_atoms_Å": {"O": [2.27, 2.28, 2.33, 2.42, 2.42, 2.44, 2.47]}, "guest_off_its_site_Å": 0.09, "largest_move_of_a_host_atom_Å": 0.27, "the_cell's_moment_μB": 0, "highest_filled_orbital": {"eV": 0.02, "percent_on_the_guest": 0}, "lowest_empty_orbital": {"eV": 4.36, "percent_on_the_guest": 0}}}}, "HSE06": {"moments_and_shares": "Hirshfeld's and Voronoi's, in our DFT code", "nearest_atoms_of_the_replaced_atom_Å": {"O": [2.06, 2.06, 2.15, 2.15, 2.17, 2.26, 2.27]}, "by_charge": {"+2": {"is_settled": false, "nearest_atoms_Å": {"O": [2.31, 2.32, 2.42, 2.44, 2.51, 2.55, 2.76, 2.8]}, "guest_off_its_site_Å": 0.75, "largest_move_of_a_host_atom_Å": 1.14, "the_cell's_moment_μB": 0, "highest_filled_orbital": {"eV": -0.05, "percent_on_the_guest": 0}, "lowest_empty_orbital": {"eV": 5.24, "percent_on_the_guest": 1}}, "+1": {"is_settled": false, "nearest_atoms_Å": {"O": [2.3, 2.33, 2.36, 2.36, 2.37, 2.4, 2.41]}, "guest_off_its_site_Å": 0.25, "largest_move_of_a_host_atom_Å": 1.24, "the_cell's_moment_μB": 1, "moment_on_the_guest_μB": 0.01, "highest_filled_orbital": {"eV": -0.05, "percent_on_the_guest": 0}, "lowest_empty_orbital": {"eV": 2.35, "percent_on_the_guest": 0}}, "0": {"is_settled": false, "nearest_atoms_Å": {"O": [2.29, 2.3, 2.4, 2.41, 2.41, 2.42, 2.49]}, "guest_off_its_site_Å": 0.18, "largest_move_of_a_host_atom_Å": 1.51, "the_cell's_moment_μB": 0, "highest_filled_orbital": {"eV": -0.04, "percent_on_the_guest": 1}, "lowest_empty_orbital": {"eV": 5.29, "percent_on_the_guest": 1}}, "-2": {"is_settled": false, "nearest_atoms_Å": {"O": [2.28, 2.3, 2.34, 2.43, 2.43, 2.44, 2.46]}, "guest_off_its_site_Å": 0.09, "largest_move_of_a_host_atom_Å": 0.27, "the_cell's_moment_μB": 0, "highest_filled_orbital": {"eV": -0.02, "percent_on_the_guest": 0}, "lowest_empty_orbital": {"eV": 5.48, "percent_on_the_guest": 0}}}}, "DD-RSH-CAM": {"moments_and_shares": "Hirshfeld's and Voronoi's, in our DFT code", "nearest_atoms_of_the_replaced_atom_Å": {"O": [2.05, 2.07, 2.14, 2.14, 2.16, 2.27, 2.29]}, "by_charge": {"+2": {"is_settled": false, "nearest_atoms_Å": {"O": [2.31, 2.32, 2.41, 2.43, 2.53, 2.56, 2.77, 2.8]}, "guest_off_its_site_Å": 0.74, "largest_move_of_a_host_atom_Å": 1.14, "the_cell's_moment_μB": 0, "highest_filled_orbital": {"eV": -0.05, "percent_on_the_guest": 0}, "lowest_empty_orbital": {"eV": 6.34, "percent_on_the_guest": 1}}, "+1": {"is_settled": false, "nearest_atoms_Å": {"O": [2.3, 2.34, 2.35, 2.36, 2.38, 2.39, 2.41]}, "guest_off_its_site_Å": 0.27, "largest_move_of_a_host_atom_Å": 1.35, "the_cell's_moment_μB": 1, "moment_on_the_guest_μB": 0.0, "highest_filled_orbital": {"eV": -0.04, "percent_on_the_guest": 0}, "lowest_empty_orbital": {"eV": 3.94, "percent_on_the_guest": 0}}, "0": {"is_settled": false, "nearest_atoms_Å": {"O": [2.29, 2.31, 2.41, 2.41, 2.42, 2.42, 2.47]}, "guest_off_its_site_Å": 0.19, "largest_move_of_a_host_atom_Å": 1.53, "the_cell's_moment_μB": 0, "highest_filled_orbital": {"eV": -0.04, "percent_on_the_guest": 1}, "lowest_empty_orbital": {"eV": 6.34, "percent_on_the_guest": 1}}, "-2": {"is_settled": false, "nearest_atoms_Å": {"O": [2.28, 2.3, 2.34, 2.42, 2.44, 2.45, 2.47]}, "guest_off_its_site_Å": 0.11, "largest_move_of_a_host_atom_Å": 0.28, "the_cell's_moment_μB": 0, "highest_filled_orbital": {"eV": 0.01, "percent_on_the_guest": 0}, "lowest_empty_orbital": {"eV": 6.53, "percent_on_the_guest": 0}}}}}, "structure": {"host": {"relaxed_in": "r²SCAN", "relaxed_by": "our DFT code", "cell": {"a": 5.153, "b": 5.225, "c": 5.33, "beta": 99.41}, "sites": [["Zr", "4e", 0.2239, 0.0421, 0.2903], ["O", "4e", 0.0504, 0.7427, 0.5221], ["O", "4e", 0.4311, 0.167, 0.6554]], "starting_structure": "a measured one from the Crystallography Open Database"}, "defect_in_r²SCAN": {"supercell_vectors_Å": [[6.014, -5.225, -5.27], [6.014, 5.225, -5.27], [3.43, 0.0, 10.51]], "the_16_nearest_atoms_from_the_guest_by_charge_Å": {"+2, not settled": [["O", -1.39, -1.18, -1.41], ["O", 0.62, 2.17, -0.56], ["O", -1.99, 1.4, 0.15], ["O", 0.17, 1.1, 2.16], ["O", 2.18, -0.92, 0.76], ["O", -1.74, -1.25, 1.36], ["O", -1.88, 1.5, -1.35], ["O", 1.4, -1.31, -2.0], ["Zr", 1.88, 0.16, 2.64], ["O", 0.55, -3.21, -0.56], ["O", 0.71, -1.46, 3.06], ["O", 1.05, 1.18, -3.12], ["Zr", 2.43, -2.49, -0.64], ["O", 2.93, 1.62, 1.22], ["Zr", -0.12, 2.69, -2.37], ["Zr", -2.84, -2.21, -0.29]], "+1, not settled": [["O", -0.66, -1.48, -1.63], ["O", -1.17, -1.58, 1.25], ["O", 1.9, 1.11, -0.82], ["O", 1.02, 0.91, 1.93], ["O", -1.62, 1.36, 1.08], ["O", 2.37, -0.09, -0.4], ["O", -0.98, 1.3, -1.78], ["Zr", -2.13, -2.51, -0.48], ["Zr", -2.6, -0.3, 2.17], ["O", -3.33, -0.94, 0.26], ["Zr", -0.28, 2.35, 2.55], ["Zr", -2.08, 2.76, -0.46], ["Zr", 2.69, -0.14, 2.24], ["O", 1.48, -1.75, 2.7], ["Zr", -1.65, -0.27, -3.12], ["O", 1.28, -3.36, -0.64]], "0": [["O", 2.08, -0.87, 0.33], ["O", -0.83, -1.5, -1.52], ["O", -1.27, -1.51, 1.36], ["O", -1.13, 1.3, -1.69], ["O", 1.01, 1.03, 1.93], ["O", 1.05, 2.04, 0.82], ["O", -1.73, 1.33, 1.18], ["Zr", -2.3, -2.48, -0.35], ["Zr", 2.65, -0.36, 2.25], ["Zr", -1.82, -0.3, -3.01], ["Zr", -2.21, 2.75, -0.32], ["Zr", -0.48, 2.4, 2.61], ["Zr", -2.74, -0.31, 2.32], ["O", 1.51, 0.78, -3.18], ["O", 1.24, -1.7, 2.95], ["Zr", 0.3, 2.4, -2.72]], "-1": [["O", 1.07, 1.91, -0.67], ["O", -0.89, -1.5, -1.54], ["O", 2.15, -0.87, 0.34], ["O", 0.69, 0.73, 2.2], ["O", -1.3, -1.58, 1.29], ["O", -1.77, 1.32, 1.13], ["O", -1.33, 1.24, -1.69], ["Zr", 2.4, -0.26, 2.37], ["Zr", -2.35, -2.51, -0.4], ["Zr", 0.34, 2.32, -2.57], ["Zr", -2.74, -0.31, 2.21], ["Zr", -0.51, 2.28, 2.66], ["Zr", -2.29, 2.69, -0.37], ["Zr", -1.9, -0.3, -3.01], ["O", 2.05, -1.86, -2.3], ["O", 1.01, -3.44, -0.58]], "-2": [["O", 1.97, -1.06, 0.4], ["O", 1.19, 1.81, -0.73], ["O", -0.8, -1.55, -1.55], ["O", -1.24, -1.62, 1.3], ["O", 0.81, 0.76, 2.16], ["O", -1.72, 1.3, 1.13], ["O", -1.26, 1.22, -1.74], ["Zr", 2.49, -0.36, 2.25], ["Zr", -2.27, -2.54, -0.41], ["Zr", 0.44, 2.27, -2.6], ["Zr", -2.66, -0.34, 2.22], ["Zr", -2.21, 2.67, -0.39], ["Zr", -0.44, 2.23, 2.67], ["Zr", -1.82, -0.36, -3.03], ["O", -3.43, -0.97, 0.27], ["O", 2.14, -1.88, -2.32]]}}}, "notes": {"on all the methods": ["Charges from +2 to −2 were calculated, in a supercell of 72 atoms whose images lie 9.6 Å apart. There, at one mean-value k-point, away from Γ, VASP relaxed 99 defect structures with PBEsol, and then, with r²SCAN, the best at each charge that the defect held. A relaxation stops, often at its first step in the second functional, once it is predicted to gain under 4 meV more in the first or 8 meV in the second (16 after its first step), and that gain is counted. One that runs out of steps may have up to 50 meV left. The size correction (after Kumagai and Oba) uses a static permittivity of 17 to 23 by axis. Of the structures in PBEsol, 40 began from random distortions, at charges of +2, +1, 0 and −2, and 35 of these came to no usable end. Where PBEsol left other forms near the best there, the lowest few were relaxed in r²SCAN too. Last, three in PBEsol began from the best structure of a nearby charge. That stage found no clearly lower state that is counted.", "This Sr has no valence electron left to give once the defect's charge is −2, so at 0 and +2 the further holes are on the host's atoms.", "Only the nearest neighbours are listed, so longer bonds may be left out.", "Every value leaves out spin–orbit coupling, which in r²SCAN hardly changes the host's gap.", "The host was relaxed with its symmetry kept. On a coarser k-mesh that both codes took, VASP's gap with the supercell's PAW files differs from our DFT code's in HSE06 by +0.003 eV (+0.1%), and in DD-RSH-CAM by +0.014 eV (+0.2%).", "DD-RSH-CAM's share of exact exchange comes from the electronic permittivity in r²SCAN, and wasn't made self-consistent. Fitted to the screening in the random-phase approximation on r²SCAN's bands, its inverse range is 1.47 Å⁻¹.", "The search can still miss a lower structure. In 91 settled defects of a random sample, twelve further random starting structures at each charge that they held lowered the least energy at some Fermi level by over 0.1 eV in 11, in r²SCAN's first supercell. The median of those falls was 0.4 eV (17% of the gap), and the largest 1.9 eV. Counting unstable charges too, 27 of 424 states fell by over 0.1 eV. This record's values include no such further random structures.", "To scale any error here, 0.1 eV is 1.9% of this crystal's gap in HSE06. The tests and other runs of ours that the methods' notes cite mostly used earlier builds of the programs."], "on r²SCAN": ["Aligned by the mean electrostatic potential, HSE06's valence-band top lies 0.70 eV below r²SCAN's, and its conduction-band bottom 0.36 eV above r²SCAN's, whose gap is 4.15 eV with the supercell's settings. Unless it is said below, a deep level stays put while those edges move, so its depth changes by that edge's shift.", "With r²SCAN, VASP also relaxed the states that are stable or nearly so in a larger supercell, of 144 atoms whose images lie 12.5 Å apart, and corrected them likewise. That changed their energies by +0.24 eV at +2, +0.02 eV at +1, +0.05 eV at 0, −0.02 eV at −1 with the hole trapped and −0.04 eV at −2. The results include those changes, while the structures and the relaxation that follows a capture are the first cell's. Any other charge takes the change of the nearest one that was repeated without a trapped carrier. Counting from the valence-band top, the first cell alone gave (+2/+1) at 0.28 eV; (+1/0) at 0.40 eV; (0/−1) at 1.18 eV; (−1/−2) at 1.31 eV. Not all of that is settled. A still larger cell might move (+2/+1) by up to as much again, either way.", "At the level (−1/−2) the hole is localised on a pair of O that were 2.45 Å apart. Its energy is taken from the orbital that it empties, in the distorted cell with that orbital filled, since r²SCAN would spread it out, and moves with the valence-band top from r²SCAN to HSE06.", "At a charge of −2, it has 7 O at 2.27 to 2.47 Å, where Zr had 7 O at 2.05 to 2.27 Å. At a charge of 0, it has 7 O at 2.28 to 2.48 Å, where Zr had 7 O at 2.05 to 2.27 Å, and one O atom has moved 1.5 Å off its site, and two O have formed a bond of 1.50 Å. At a charge of +1, with one unpaired electron and 74% of the atoms' spin on two O, it has 7 O at 2.30 to 2.41 Å, where Zr had 7 O at 2.05 to 2.27 Å, and one O atom has moved 1.1 Å off its site, and two O have formed a bond of 1.35 Å. At a charge of +2, it has 8 O at 2.31 to 2.77 Å, where Zr had 7 O at 2.05 to 2.27 Å, and lies 0.8 Å off the site, and 2 O atoms have moved 1.0 to 1.1 Å off their sites, and two O have formed a bond of 1.49 Å. At a charge of −1 the defect has the localised hole. It is shared by two O, which close from 2.45 to 2.13 Å and hold 50% and 31% of its orbital.", "At a charge of −1 the defect can capture an electron from the conduction-band bottom, which frees 3.92 eV. The atoms then move, by 3.0 amu^½ Å in mass-weighted distance, and give 1.29 eV to phonons, so the emission peaks at 2.63 eV. Of that relaxation, 0.26 eV is the correction for the cell's size, mostly for the ions' polarisation beyond it. The motion and its forces are only those within the cell. By the forces that set off that motion, the phonons' mean energy is 66 meV, and so the Huang–Rhys factor is 20. That makes the band 0.69 eV wide at half its height in the cold, and 0.74 eV at 300 K. The two states' parabolas cross 1.3 eV up, which is the classical barrier to capture without light. Any error in HSE06's gap passes into these energies. Stiff modes rule the phonons' mean energy, so the Huang–Rhys factor is a lower bound. In our tests of an earlier version of this method in GaN, emission peaks were 0.15 to 0.9 eV too low, or 4 to 26% of its gap.", "At a charge of +1, but for the move of the valence-band top to HSE06's, holes are bound hardly more deeply than in the perfect crystal, if at all, and may lie on the host. So that charge isn't counted. At a charge of +2, some of the holes are in a bond between the host's own O atoms. In r²SCAN the lowest such bond that we found in the perfect crystal, calculated likewise, has its own level (+2/0) 0.51 eV above the valence-band top. The defect's state in r²SCAN lies 0.53 eV higher than it would with such holes in such bonds far away, so they are taken as the host's, and that method counts no charge from +2 up. By this method a hole also traps itself in the perfect crystal, by 0.38 eV, so no more than the rest of its depth binds it to the defect. Whether a charge more positive than 0 is stable isn't known, since that turns on an energy that this method can't give.", "These numbers aren't settled, and are only for information. With the Fermi level at the valence-band top, the formation energy came out at 3.77 eV at a charge of +2 and 3.82 eV at +1. Counted from the valence-band top, the runs put the level (+2/+1) at 0.06 eV and the level (+1/0) at 0.43 eV.", "O₂ is taken as no richer than at 1000 K and 1 bar, and all else is at 0 K. With the Fermi level less than 1.88 eV below the conduction-band bottom its energy is below zero, so it would form until it had pushed the Fermi level back.", "The charge −1 is stable by only 0.09 eV, which is within this method's error, so it may not be stable at all. HSE06 often makes so wide a gap too narrow, by a few tenths of an eV or, in the widest, by over 2 eV, so levels may lie further from one edge or both than is given, and one just inside the true gap may be missed. The edges' error also passes into the formation energies of charged states, and of those with a shallow or localised carrier.", "The chemical potentials rest on energies at 0 K in r²SCAN, by our DFT code, of the elements, the host and any competing phases, each relaxed within its symmetry and searched for lower magnetic states in small cells. Those phases were picked from lists of known and predicted crystals by earlier calculations and learned potentials' estimates, so one may have been missed. Unmeasured cells that seem to be only the host with a little of the guest weren't counted.", "The potentials depend on a compound of which our lists have no measured structure. If it isn't really so stable, the defect would usually cost less.", "Between the charges +2 and +1 this Sr's Bader charge changes by only 0.06 e, so the carriers that make that difference probably lie mostly on the host's atoms.", "Between the charges +1 and 0 this Sr's Bader charge changes by only 0.01 e, so the carriers that make that difference probably lie mostly on the host's atoms.", "Between the charges 0 and −2 this Sr's Bader charge changes by only 0.01 e, so the carriers that make that difference probably lie mostly on the host's atoms."], "on HSE06": ["Our DFT code then relaxed the perfect cell and five of the defect's structures in HSE06, on the same lattice. The perfect cell's atoms moved by up to 0.01 Å, which gained 0.04 eV, and the defect's structures were given the same moves beforehand. The valence-band top and the gap of 5.29 eV are HSE06's by our DFT code for the crystal's own cell, whose atoms were relaxed likewise, but on a k-mesh and with its symmetry kept. That widened the gap by 0.08 eV.", "The study in r²SCAN has these doubts. At a charge of +1, but for the move of the valence-band top to HSE06's, holes are bound hardly more deeply than in the perfect crystal, if at all, and may lie on the host. So that charge isn't counted. At a charge of +2, some of the holes are in a bond between the host's own O atoms. In r²SCAN the lowest such bond that we found in the perfect crystal, calculated likewise, has its own level (+2/0) 0.51 eV above the valence-band top. The defect's state in r²SCAN lies 0.53 eV higher than it would with such holes in such bonds far away, so they are taken as the host's, and that method counts no charge from +2 up. By this method a hole also traps itself in the perfect crystal, by 0.38 eV, so no more than the rest of its depth binds it to the defect. Whether a charge more positive than 0 is stable isn't known, since that turns on an energy that this method can't give. The hybrid started only from its structures, so a level beside a charge of +1 isn't settled here either.", "At a charge of +2, some of the holes are in a bond between the host's own O atoms. In HSE06 the lowest such bond that we found in the perfect crystal, calculated likewise, has its own level (+2/0) 0.67 eV above the valence-band top. The defect's state in HSE06 lies 0.42 eV higher than it would with such holes in such bonds far away, so they are taken as the host's, and that method counts no charge from +2 up. Whether a charge more positive than +1 is stable isn't known.", "At each structure's end our DFT code searched for a lower electronic state, with the net spin free. The atoms were held in that search, so it can miss a state that is lower only once they have moved. For the states that count it found none more than 0.03 eV lower.", "With r²SCAN, VASP also relaxed the states that are stable or nearly so in a larger supercell, of 144 atoms whose images lie 12.5 Å apart, and corrected them likewise. That changed their energies by +0.24 eV at +2, +0.02 eV at +1, +0.05 eV at 0, −0.02 eV at −1 and −0.04 eV at −2. HSE06 wasn't run in that cell, and its energies at those charges are given the same changes. A still larger cell might move a level by up to as much again, either way. Any other charge takes the change of the nearest one that was repeated without a trapped carrier. Where its own hole is spread and not trapped, that state takes the change of the one without it.", "As the Fermi level rises through the gap, the defect's charge seems to go from +2 to +1, then 0, then −2. (+2/+1) isn't settled, and came out 0.42 eV above the valence-band top and 4.86 eV below the conduction-band bottom. (+1/0) isn't settled, and came out 0.50 eV above the valence-band top and 4.79 eV below the conduction-band bottom. (0/−2) lies 1.29 eV above the valence-band top and 4.00 eV below the conduction-band bottom. It takes more than one electron at once (negative U), and there the charge −1 lies 0.26 eV higher.", "Counting from the valence-band top, the study from r²SCAN's energies, in HSE06's gap of 5.21 eV on r²SCAN's structure, has (+2/+1) at 0.06 eV; (+1/0) at 0.43 eV; (0/−1) at 1.11 eV; (−1/−2) at 1.29 eV. That study's energy at a charge of −1 isn't plain r²SCAN's, whose self-interaction tends to spread a carrier. The trapped hole's energy is taken from its orbital, as calculated in the same structure without that carrier. Not all of that study's levels are settled.", "At a charge of −2, it has 7 O at 2.28 to 2.46 Å, where Zr had 7 O at 2.05 to 2.27 Å. At a charge of 0, it has 7 O at 2.29 to 2.49 Å, where Zr had 7 O at 2.05 to 2.27 Å, and one O atom has moved 1.5 Å off its site, and two O have formed a bond of 1.46 Å. At a charge of +1, with one unpaired electron and 86% of the atoms' spin on two O, it has 7 O at 2.30 to 2.41 Å, where Zr had 7 O at 2.05 to 2.27 Å, and lies 0.3 Å off the site, and one O atom has moved 1.2 Å off its site, and two O have formed a bond of 1.30 Å. At a charge of +2, it has 8 O at 2.31 to 2.80 Å, where Zr had 7 O at 2.05 to 2.27 Å, and lies 0.8 Å off the site, and 2 O atoms have moved 1.1 Å off their sites, and two O have formed a bond of 1.44 Å.", "The defect's own relaxation in HSE06 gained 0.09 eV at +2, 0.14 eV at +1, 0.05 eV at 0, 0.04 eV at −1 and 0.01 eV at −2. With self-interaction taken out, the study in r²SCAN traps a hole 1.29 eV from the valence-band top, at a charge of −1. Methods can differ by half an eV or more on such a carrier, even on one structure.", "The following capture's numbers are only for information, and aren't settled, since one of its two states isn't counted as stable. At a charge of 0 the defect can capture an electron from the conduction-band bottom, which frees 3.74 eV. The atoms then move, by 8.4 amu^½ Å in mass-weighted distance, and give 3.85 eV to phonons, which is more than that, so it gives off no light. Of that relaxation, 0.26 eV is the correction for the cell's size, mostly for the ions' polarisation beyond it. The motion and its forces are only those within the cell. Any error in HSE06's gap passes into these energies. So this capture's relaxation may include a step from one well to another, which one pair of parabolas doesn't describe, and no phonon energy, Huang–Rhys factor, barrier or width is given. This capture is at the level (0/−1), 1.55 eV above the valence-band top and 3.74 eV below the conduction-band bottom. That isn't among the levels above, since the state at a charge of −1 misses being stable by 0.26 eV where it comes nearest. In that state, with one unpaired electron and 90% of the atoms' spin on two O, it has 7 O at 2.29 to 2.49 Å, where Zr had 7 O at 2.05 to 2.27 Å.", "HSE06 often makes so wide a gap too narrow, by a few tenths of an eV or, in the widest, by over 2 eV, so levels may lie further from one edge or both than is given, and one just inside the true gap may be missed.", "The search can miss holes that are trapped on separate anions, and the hybrid was given a further start for them only where its notes say so, on one choice of atoms. So a state with several holes may lie lower than any here, by some tenths of an eV or more, which would move or add levels on the valence band's side."], "on DD-RSH-CAM": ["Our DFT code then relaxed the perfect cell and five of the defect's structures in DD-RSH-CAM, on the same lattice. The perfect cell's atoms moved by up to 0.06 Å, which gained 0.17 eV, and the defect's structures were given the same moves beforehand. The valence-band top and the gap of 6.33 eV are DD-RSH-CAM's by our DFT code for the crystal's own cell, whose atoms were relaxed likewise, but on a k-mesh and with its symmetry kept. That widened the gap by 0.17 eV. DD-RSH-CAM's share of exact exchange falls from 100% at short range to 21% at long range, which is the inverse of the crystal's electronic permittivity, and is half way between at 0.3 Å. Where a band edge is made of d levels whose shell isn't full, DD-RSH-CAM's gap can be far too wide: by 1 to 3 eV in the monoxides from MnO to NiO (Liu et al., 2020, J. Phys.: Condens. Matter 32, 015502). In our tests it is 0.7 eV too wide in TiO₂, whose shell is empty, and in LiCoO₂, whose cobalt has no moment, it is 6.5 eV where HSE06 gives 4.2.", "The study in r²SCAN has these doubts. At a charge of +1, but for the move of the valence-band top to HSE06's, holes are bound hardly more deeply than in the perfect crystal, if at all, and may lie on the host. So that charge isn't counted. At a charge of +2, some of the holes are in a bond between the host's own O atoms. In r²SCAN the lowest such bond that we found in the perfect crystal, calculated likewise, has its own level (+2/0) 0.51 eV above the valence-band top. The defect's state in r²SCAN lies 0.53 eV higher than it would with such holes in such bonds far away, so they are taken as the host's, and that method counts no charge from +2 up. By this method a hole also traps itself in the perfect crystal, by 0.38 eV, so no more than the rest of its depth binds it to the defect. Whether a charge more positive than 0 is stable isn't known, since that turns on an energy that this method can't give. The hybrid started only from its structures, so a level beside a charge of +1 isn't settled here either.", "At a charge of +2, some of the holes are in a bond between the host's own O atoms. In DD-RSH-CAM the lowest such bond that we found in the perfect crystal, calculated likewise, has its own level (+2/0) 1.36 eV above the valence-band top. The defect's state in DD-RSH-CAM lies 0.30 eV higher than it would with such holes in such bonds far away, so they are taken as the host's, and that method counts no charge from +2 up. Whether a charge more positive than +1 is stable isn't known.", "At each structure's end our DFT code searched for a lower electronic state, with the net spin free. The atoms were held in that search, so it can miss a state that is lower only once they have moved. For the states that count it found none more than 0.03 eV lower.", "With r²SCAN, VASP also relaxed the states that are stable or nearly so in a larger supercell, of 144 atoms whose images lie 12.5 Å apart, and corrected them likewise. That changed their energies by +0.24 eV at +2, +0.02 eV at +1, +0.05 eV at 0, −0.02 eV at −1 and −0.04 eV at −2. DD-RSH-CAM wasn't run in that cell, and its energies at those charges are given the same changes. A still larger cell might move a level by up to as much again, either way. Any other charge takes the change of the nearest one that was repeated without a trapped carrier. Where its own hole is spread and not trapped, that state takes the change of the one without it.", "As the Fermi level rises through the gap, the defect's charge seems to go from +2 to +1, then 0, then −2. (+2/+1) isn't settled, and came out 1.16 eV above the valence-band top and 5.17 eV below the conduction-band bottom. (+1/0) isn't settled, and came out 1.26 eV above the valence-band top and 5.06 eV below the conduction-band bottom. (0/−2) lies 1.98 eV above the valence-band top and 4.35 eV below the conduction-band bottom. It takes more than one electron at once (negative U), and there the charge −1 lies 0.16 eV higher.", "Counting from the valence-band top, the study from r²SCAN's energies, in HSE06's gap of 5.2 eV, has (+2/+1) at 0.06 eV; (+1/0) at 0.43 eV; (0/−1) at 1.11 eV; (−1/−2) at 1.29 eV. That puts (+2/+1) 5.15 eV, (+1/0) 4.78 eV, (0/−1) 4.09 eV and (−1/−2) 3.92 eV below HSE06's conduction-band bottom. That study's energy at a charge of −1 isn't plain r²SCAN's, whose self-interaction tends to spread a carrier. The trapped hole's energy is taken from its orbital, as calculated in the same structure without that carrier. Not all of that study's levels are settled.", "At a charge of −2, it has 7 O at 2.28 to 2.47 Å, where Zr had 7 O at 2.05 to 2.30 Å. At a charge of 0, it has 7 O at 2.29 to 2.47 Å, where Zr had 7 O at 2.05 to 2.30 Å, and one O atom has moved 1.5 Å off its site, and two O have formed a bond of 1.44 Å. At a charge of +1, with one unpaired electron and 90% of the atoms' spin on two O, it has 7 O at 2.30 to 2.41 Å, where Zr had 7 O at 2.05 to 2.30 Å, and lies 0.3 Å off the site, and one O atom has moved 1.3 Å off its site, and two O have formed a bond of 1.28 Å. At a charge of +2, it has 8 O at 2.31 to 2.80 Å, where Zr had 7 O at 2.05 to 2.30 Å, and lies 0.7 Å off the site, and 2 O atoms have moved 1.1 Å off their sites, and two O have formed a bond of 1.43 Å.", "The defect's own relaxation in DD-RSH-CAM gained 0.20 eV at +2, 0.32 eV at +1, 0.07 eV at 0, 0.07 eV at −1 and 0.02 eV at −2. With self-interaction taken out, the study in r²SCAN traps a hole 1.29 eV from the valence-band top, at a charge of −1. Methods can differ by half an eV or more on such a carrier, even on one structure.", "The following capture's numbers are only for information, and aren't settled, since one of its two states isn't counted as stable. At a charge of 0 the defect can capture an electron from the conduction-band bottom, which frees 4.19 eV. The atoms then rearrange, by 8.4 amu^½ Å in mass-weighted distance, and give 4.02 eV to phonons, so the emission peaks at 0.16 eV. Of that relaxation, 0.26 eV is the correction for the cell's size, mostly for the ions' polarisation beyond it. The motion and its forces are only those within the cell. An atom moves by 1.5 Å or more, even to the nearest copy of the final structure. Any error in DD-RSH-CAM's gap passes into these energies. So this capture's relaxation may include a step from one well to another, which one pair of parabolas doesn't describe, and no phonon energy, Huang–Rhys factor, barrier or width is given. This capture is at the level (0/−1), 2.14 eV above the valence-band top and 4.19 eV below the conduction-band bottom. That isn't among the levels above, since the state at a charge of −1 misses being stable by 0.16 eV where it comes nearest. In that state, with one unpaired electron and 90% of the atoms' spin on two O, it has 7 O at 2.29 to 2.49 Å, where Zr had 7 O at 2.05 to 2.30 Å.", "The search can miss holes that are trapped on separate anions, and the hybrid was given a further start for them only where its notes say so, on one choice of atoms. So a state with several holes may lie lower than any here, by some tenths of an eV or more, which would move or add levels on the valence band's side."]}, "run_times": ["HSE06 single point, with a search for lower states, in our DFT code (72 atoms): 295 s on 8 vCPUs (AMD EPYC).", "HSE06 relaxation, with a search for lower states, in our DFT code (72 atoms): 188 s on 8 vCPUs (AMD EPYC).", "HSE06 band edges of the host in our DFT code (12 atoms): 12 s on 16 vCPUs (AMD EPYC).", "HSE06 relaxation of the host's own cell in our DFT code (12 atoms): 41 s on 8 vCPUs (AMD EPYC).", "HSE06 band edges of the host in our DFT code (12 atoms): 31 s on 8 vCPUs (Intel Xeon).", "HSE06 relaxation, with a search for lower states, in our DFT code, 5 runs (72 atoms): 15 to 28 s each on one H200.", "DD-RSH-CAM single point, with a search for lower states, in our DFT code (72 atoms): 439 s on 8 vCPUs (AMD EPYC).", "DD-RSH-CAM relaxation, with a search for lower states, in our DFT code (72 atoms): 479 s on 8 vCPUs (AMD EPYC).", "DD-RSH-CAM band edges of the host in our DFT code (12 atoms): 20 s on 16 vCPUs (AMD EPYC).", "DD-RSH-CAM relaxation of the host's own cell in our DFT code (12 atoms): 230 s on 8 vCPUs (Intel Xeon).", "DD-RSH-CAM band edges of the host in our DFT code (12 atoms): 51 s on 8 vCPUs (AMD EPYC).", "DD-RSH-CAM relaxation, with a search for lower states, in our DFT code, 5 runs (72 atoms): 24 to 51 s each on one H200.", "HSE06 single point, with a search for lower states, in our DFT code (72 atoms): 16 s on one H200.", "DD-RSH-CAM single point, with a search for lower states, in our DFT code (72 atoms): 26 s on one H200.", "HSE06 single point of a reference in our DFT code, 2 runs (1 to 2 atoms): 17 to 41 s each on 8 vCPUs (AMD EPYC).", "r²SCAN single point, with a search for lower states, in our DFT code, 6 runs (72 atoms): 36 to 63 s each on 8 vCPUs (AMD EPYC).", "r²SCAN single point of a reference in our DFT code, 2 runs (1 to 2 atoms): 3 to 8 s each on 8 vCPUs (AMD EPYC).", "G₀W₀ of the host in our DFT code (12 atoms): 22 s on 16 vCPUs (AMD EPYC).", "G₀W₀ of a doped supercell in our DFT code (72 atoms): 46 s on 16 vCPUs (AMD EPYC)."]}